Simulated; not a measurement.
{"formula": "CuFeAlSe4", "space_group": "P4_122", "property": "altermagnetism and spin splitting", "method": {"name": "r²SCAN", "program": "The DFT code and BoltzTraP2 26.3.1", "known_error": "Its classing of a given order agreed with a second analysis for all 137 antiferromagnets in our tests, and r²SCAN overstated the largest splitting by 40% in the one metal that we set against photoemission (Yang et al., arXiv:2405.12575)."}, "notes": ["In the calculated order, spins are opposed in half of the Fe–Fe pairs at 3.63 Å. The real crystal's pattern can be another.", "The remaining notes are on the crystal's structure and ground state.", "Without a U, r²SCAN can turn an insulating sulfide or selenide with moments into a metal, as r²SCAN did GaV₄S₈ in our tests, though most such metals had no gap in HSE06 either.", "r²SCAN can give a metal moments that are too large, or that the real one lacks, and can choose the wrong order."], "caution": "The crystal's structure or ground state is in some doubt; see the notes after the results.", "structure": {"cell": {"a": 7.328, "c": 10.274}, "sites": [["Cu", "4c", 0.2465, 0.2465, 0.375], ["Fe", "4a", 0, 0.2478, 0], ["Al", "4b", 0.5, 0.2497, 0], ["Se", "8d", 0.0145, 0.2438, 0.7604], ["Se", "8d", 0.2438, 0.4818, -0.0026]], "relaxed_in": "r²SCAN", "starting_structure": "a calculated one from the Open Quantum Materials Database"}, "values": {"is_altermagnet": true, "largest_spin_moment_within_a_sphere_μB": 2.41, "wave_type": "d", "mean_splitting_in_the_top_1_eV_of_filled_states_eV": 0.025, "mean_splitting_in_the_bottom_1_eV_of_empty_states_eV": 0.023, "largest_splitting_in_those_filled_states_eV": 0.163, "largest_spin_polarisation_of_a_current_percent": 23, "is_clearly_below_other_sorts_of_order": null, "best_other_order_less_best_altermagnet_meV_per_magnetic_atom": 4.6}, "ground_state": {"method": "r²SCAN", "program": "dft", "energy_above_hull_meV_per_atom": 56, "magnetic_order": "antiferromagnetic"}, "notes_on_the_results": {"notes": ["It is an altermagnet, of d-wave type. No translation or inversion takes one spin's atoms to the other's, but a twofold rotation does. So the two spins' bands are split, with a sign that changes across two surfaces through Γ. Of the orders that were searched, the best that isn't an altermagnet lies 4.6 meV per Fe higher. An order that alternates from cell to cell is no altermagnet. For each of the 5 distinct ways to double the cell, the one that is most like this order was also run, with no atom moved from this order's own relaxed structure. The lowest of those, which alternates across the (100) planes, lies 4.7 meV per Fe higher. The energy that is given for the best other order counts the lowest of the doubled cells too.", "The splittings leave out spin–orbit coupling, and are between each band and the same band of the other spin at its k-point. A mean splitting is over a mesh of 251 k-points that is skewed to keep off the planes where symmetry allows no splitting. The largest splitting found in the top 1 eV of the filled states is 0.16 eV, between −0.05 and +0.12 eV from the Fermi level, at a point near k = (0.36, 0.33, 0.19). Bands are paired in order of energy, which understates a splitting where they cross. By BoltzTraP2, at 300 K and with one relaxation time for both spins, a current is polarised by up to 23%, one way along [1 1 1] and the other way along [1 1 −1]. Here k is in the reciprocal axes of the conventional cell.", "The remaining notes are on the crystal's structure and ground state.", "In its magnetic order, a distortion strains the crystal by up to 0.3% and shifts atoms by up to 0.02 Å, which is averaged out in the structure that is given."]}, "run_times": {"this_property": ["r²SCAN single point with band energies (28 atoms, 192 k-points, bands at 125 k-points, spin-polarised): 10 min on 16 vCPUs (Intel Xeon).", "BoltzTraP2, band interpolation and Boltzmann transport for one spin (28 atoms, 11 bands, 116 irreducible k-points): 2 s on 16 vCPUs (AMD EPYC).", "r²SCAN single point, 6 runs (spin-polarised): from 2.2 min (28 atoms, 128 k-points) to 11 min (56 atoms, 64 k-points) on 16 vCPUs (Intel Xeon), summing to 42 min.", "Together these used 14 vCPU-hours."]}}